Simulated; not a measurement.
{"formula": "HfRuIrZn", "space_group": "F-43m", "property": "relaxed structure and formation energy", "method": {"name": "r²SCAN", "program": "dft", "known_error": "On alloys and other crystals with few anions or none in our tests, it missed measured formation enthalpies by 0.05 eV per atom and volumes by 1.5% on average. Its competing phases and elements may have used any of our builds. Put on one zero, their energies agreed within 0.13 meV per atom in nine of ten, but about one magnetic run in fifty ended in another state."}, "notes": ["A learned potential took the relaxation's first steps, and DFT finished it. No distortion of lower symmetry was looked for, except any that an order of spins or orbitals brings, so the crystal may be unstable against one.", "The values with spin–orbit coupling rest on a further run, with no atom moved. All the others leave it out.", "The hull is built from a list of measured and predicted phases of these elements, in the same method. Most of those were relaxed by a learned potential and then loosely by DFT, which in a few left the potential's cell as it was.", "In our tests the cohesive energies of 22 transition metals missed by 0.4 eV per atom on average, and a compound carries its elements' errors in proportion.", "The states at the Fermi level are averaged over about 0.1 eV.", "Our list of phases has no other structure of this formula, so none was compared."], "structure": {"cell": {"a": 6.251}, "sites": [["Hf", "4a", 0, 0, 0], ["Ru", "4c", 0.25, 0.25, 0.25], ["Ir", "4d", 0.75, 0.75, 0.75], ["Zn", "4b", 0.5, 0.5, 0.5]], "relaxed_in": "r²SCAN", "before_relaxation": {"source": "a calculated one from the Alexandria database", "space_group": "F-43m", "cell": {"a": 6.296}, "sites": [["Hf", "4a", 0, 0, 0], ["Ru", "4c", 0.25, 0.25, 0.25], ["Ir", "4d", 0.75, 0.75, 0.75], ["Zn", "4b", 0.5, 0.5, 0.5]]}}, "values": {"formation_energy_eV_per_atom": -0.614, "energy_above_hull_meV_per_atom": 32, "cohesive_energy_eV_per_atom": 5.93, "band_gap_eV": 0.0, "states_at_fermi_level_per_eV_per_atom": 0.67, "unenhanced_sommerfeld_coefficient_mJ_per_K2_per_mol_of_atoms": 1.59, "density_g_per_cm3": 14.6, "volume_Å3_per_atom": 15.27, "magnetic_order": "none", "formation_energy_with_spin_orbit_eV_per_atom": -0.612, "band_gap_with_spin_orbit_eV": 0.0, "states_at_fermi_level_with_spin_orbit_per_eV_per_atom": 0.71, "dimensions_of_bonding": 3, "is_polar": false, "nearest_neighbours_Å": {"Hf–Ir": 2.71, "Hf–Ru": 2.71, "Ru–Zn": 2.71}, "neighbours": {"Hf": "4 Ru at 2.71 Å, 4 Ir at 2.71 Å and 6 Zn at 3.13 Å", "Ru": "4 Hf at 2.71 Å, 4 Zn at 2.71 Å and 6 Ir at 3.13 Å", "Ir": "4 Hf at 2.71 Å, 4 Zn at 2.71 Å and 6 Ru at 3.13 Å", "Zn": "4 Ru at 2.71 Å, 4 Ir at 2.71 Å and 6 Hf at 3.13 Å"}, "lowest_mixture_of_other_formulas": [{"formula": "HfIr2Zn", "space_group": "Fm-3m", "share_of_atoms": 0.5, "formation_energy_eV_per_atom": -0.802, "structure_is_from": "the Materials Project"}, {"formula": "HfRu", "space_group": "Pm-3m", "share_of_atoms": 0.25, "formation_energy_eV_per_atom": -0.864, "structure_is_from": "the Materials Project"}, {"formula": "RuZn3", "space_group": "I4/mmm", "share_of_atoms": 0.167, "formation_energy_eV_per_atom": -0.175, "structure_is_from": "the Materials Project"}, {"formula": "Ru", "share_of_atoms": 0.083}], "energy_above_that_mixture_meV_per_atom": 32}, "notes_on_the_results": {"notes": ["The formation energy is relative to hcp Hf, hcp Ru, fcc Ir and hcp Zn.", "No lower state came from starting with parallel or opposed spins."]}, "run_times": {"relaxation_and_ground_state": ["The learned potential PET-MAD, first guess at the structure, which DFT may not use (4 atoms): 12 s on 4 vCPUs (AMD EPYC).", "r²SCAN single point, 7 runs: from 3 s (4 atoms, 8×8×8 k-mesh, light settings) to 11 s (8 atoms, 256 k-points, spin-polarised, light settings) on 4 vCPUs (AMD EPYC), summing to 44 s.", "r²SCAN relaxation, 2 runs (4 atoms): 10 s (9×9×9 k-mesh, 5 steps) and 20 s (15×15×15 k-mesh, 4 steps) on 4 vCPUs (AMD EPYC).", "r²SCAN single point with band energies (4 atoms, 9×9×9 k-mesh, bands at 132 k-points): 11 s on 4 vCPUs (AMD EPYC).", "r²SCAN single point with density of states (4 atoms, 13×13×13 k-mesh): 11 s on 4 vCPUs (AMD EPYC).", "r²SCAN+SOC single point with density of states (4 atoms, 13×13×13 k-mesh): 15 s on 16 vCPUs (AMD EPYC).", "Together these used 11 vCPU-minutes."]}}